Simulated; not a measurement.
{"formula": "Ag2Zn", "space_group": "C2/c", "property": "relaxed structure and formation energy", "method": {"name": "r²SCAN", "program": "dft", "known_error": "On alloys and other crystals with few anions or none in our tests, it missed measured formation enthalpies by 0.05 eV per atom and volumes by 1.5% on average. Its competing phases and elements may have used any of our builds. Put on one zero, their energies agreed within 0.13 meV per atom in nine of ten, but about one magnetic run in fifty ended in another state."}, "notes": ["A learned potential took the relaxation's first steps, and DFT finished it. No distortion of lower symmetry was looked for, except any that an order of spins or orbitals brings, so the crystal may be unstable against one.", "The hull is built from a list of measured and predicted phases of these elements, in the same method. Most of those were relaxed by a learned potential and then loosely by DFT, which in a few left the potential's cell as it was.", "In our tests the cohesive energies of 22 transition metals missed by 0.4 eV per atom on average, and a compound carries its elements' errors in proportion.", "The states at the Fermi level are averaged over about 0.1 eV.", "The formation energy is relative to fcc Ag and hcp Zn."], "values": {"formation_energy_eV_per_atom": -0.016, "energy_above_hull_meV_per_atom": 21, "cohesive_energy_eV_per_atom": 2.42, "band_gap_eV": 0.0, "states_at_fermi_level_per_eV_per_atom": 0.25, "unenhanced_sommerfeld_coefficient_mJ_per_K2_per_mol_of_atoms": 0.58, "density_g_per_cm3": 9.61, "volume_Å3_per_atom": 16.19, "magnetic_order": "none", "dimensions_of_bonding": 3, "is_polar": false, "nearest_neighbours_Å": {"Ag–Zn": 2.76}, "neighbours": {"Ag": "5 Zn at 2.76 to 2.87 Å and 7 Ag at 2.82 to 2.94 Å [anticuboctahedron]", "Zn": "10 Ag at 2.76 to 2.87 Å and 2 Zn at 2.93 Å [anticuboctahedron]"}, "lowest_mixture_of_other_formulas": [{"formula": "Ag6Zn7", "space_group": "R-3m", "share_of_atoms": 0.619, "formation_energy_eV_per_atom": -0.052, "structure_is_from": "Alexandria"}, {"formula": "Ag", "share_of_atoms": 0.381}], "energy_above_that_mixture_meV_per_atom": 15}, "structure": {"cell": {"a": 8.35, "b": 4.963, "c": 5.583, "beta": 122.91}, "sites": [["Ag", "8f", 0.1697, 0.0929, 0.2501], ["Zn", "4e", 0, 0.5902, 0.25]], "relaxed_in": "r²SCAN", "before_relaxation": {"source": "a guess, made by putting other elements into another crystal's structure, and relaxing or resizing it with learned potentials", "space_group": "C2/c", "cell": {"a": 8.354, "b": 5, "c": 5.528, "beta": 122.7}, "sites": [["Ag", "8f", 0.1694, 0.0936, 0.2487], ["Zn", "4e", 0, 0.5894, 0.25]]}}, "notes_on_the_results": {"notes": ["The crystal lies 21 meV per atom above another structure of this formula, one from Alexandria in space group P-62m. That structure has a formation energy of −0.038 eV per atom and 16.1 Å³ per atom, and is listed with 9 atoms in its primitive cell. On its own mesh of k-points, that structure's gap is zero in r²SCAN.", "The relaxed crystal is itself among the listed phases, one built by analogy with a form of MgAg₂.", "No lower state came from starting with parallel spins."]}, "run_times": {"relaxation_and_ground_state": ["The learned potential PET-MAD, first guess at the structure, which DFT may not use (6 atoms): 10 s on 4 vCPUs (AMD EPYC).", "r²SCAN single point, 5 runs (6 atoms): from 10 s (7×7×7 k-mesh, light settings) to 33 s (900 k-points) on 4 vCPUs (Intel Xeon), summing to 93 s.", "r²SCAN relaxation, 2 runs (6 atoms): 10 s (400 k-points, 5 steps) and 30 s (900 k-points, 8 steps) on 16 vCPUs (Intel Xeon).", "r²SCAN single point with band energies (6 atoms, 448 k-points, bands at 636 k-points): 11 s on 16 vCPUs (Intel Xeon).", "Together these used 20 vCPU-minutes."]}}